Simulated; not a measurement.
{"material": "amorphous Y₁O₀.₉₁N₀.₃₉ on 4H-SiC", "family": "amorphous insulators on GaN and silicon carbide", "design": {"channel": "4H-SiC", "host": "Y", "guest": null, "share": 0.5, "nitrogen": 0.3}, "what": "one periodic stack of amorphous Y₁O₀.₉₁N₀.₃₉ and 4H-SiC(0001), with two interfaces", "formula": "Y41C120H24N19O45Si120", "method": "Quenched from the melt with the learned potential PET-MAD, and partly relaxed in r²SCAN with the channel's inner planes held. The barriers use this stack's line-up, HSE06 edges for the channel, and dielectric-dependent PBE0 edges for the vibrating glass. The channel is two mirrored halves, whose backs are capped with hydrogen and face each other across a gap.", "check_against_measurements": {"summary": "Barriers for holes were compared with 18 photoemission values from three groups, mostly of simple oxides on GaN. A change of insulator within one group's values was 0.63 eV off, against 1.03 eV for predicting no change, but among the metal oxides alone it was hardly better than predicting no change. Barriers for electrons failed the same check (1.6 eV off, no better than no change), and oxynitrides, the interface's own dipole and the other properties are unchecked.", "properties": {"barrier for holes": {"bar": "missed, with an error in a change of 0.63 eV, where 0.5 was allowed and predicting no change gives 1.03", "least_change_taken_as_resolved": "0.65 eV"}}, "failed": {"barrier for electrons": "an error in a change of 1.63 eV, against a bar of 0.50 and 1.60 for predicting no change"}}, "known_limit": "Against 12 measured cases on GaN and SiC, ten of this method's conduction edges were within about 0.8 eV, as often high as low. MgO's was about 3 eV too low, and that of an oxide of Al and Ti 1.5 eV too high. So a change in the barrier for electrons between insulators was no better than predicting none.", "caveats": ["By our own rule, a cell is partly crystallised if its cations' strongest Bragg peak is over half a perfect crystal's. Glassy ones have 0.15 to 0.4 of it, and some lie between.", "The hybrid's gaps of these glasses can miss those of real films by about 2 eV either way. Silica's is 9.9 eV against a measured 8.9 (Afanas'ev and Stesmans, 2000), and MgO's barriers on GaN are 2.3 eV for holes and 0.1 for electrons, against a measured 1.2 and 2.8 (Supardan and colleagues, 2019)."], "quench_ps": 13.8, "partly_crystallised": false, "strongest_bragg_peak_of_the_cations": 0.387, "barriers_ev": {"electrons": -1.325, "holes": 1.629}, "r2scan_gap_at_one_k_point_ev": 0.801, "largest_force_left_ev_angstrom": 0.118, "structure_from_learned_potential": {"lattice_angstrom": [[9.228, 5.328, 0.0], [-9.228, 5.328, 0.0], [0.0, 0.0, 48.069]], "sites_fractional": [["Si", 0.999, 0.5014, 0.5712], ["Si", 0.1691, 0.8377, 0.5733], ["Si", 0.0021, 0.006, 0.5697], ["Si", 0.1715, 0.3419, 0.5695], ["Si", 0.3386, 0.6743, 0.5722], ["Si", 0.3349, 0.1745, 0.5702], ["Si", 0.4976, 0.5054, 0.5699], ["Si", 0.6711, 0.8368, 0.5712], ["Si", 0.5017, 0.0063, 0.5707], ["Si", 0.6693, 0.3369, 0.57], ["Si", 0.8283, 0.6644, 0.5708], ["Si", 0.8391, 0.1694, 0.5707], ["C", 0.1683, 0.6703, 0.5588], ["C", 0.334, 0.0042, 0.5579], ["C", 0.1682, 0.1719, 0.5566], ["C", 0.3347, 0.5078, 0.5566], ["C", 0.5038, 0.8393, 0.558], ["C", 0.5027, 0.3385, 0.5571], ["C", 0.667, 0.6698, 0.5569], ["C", 0.835, 0.003, 0.5569], ["C", 0.6705, 0.1699, 0.5578], ["C", 0.8345, 0.5026, 0.557], ["C", 0.9997, 0.8346, 0.5587], ["C", 0.0012, 0.3367, 0.5571], ["Si", 0.1671, 0.6674, 0.5188], ["Si", 0.333, 0.0001, 0.5184], ["Si", 0.1669, 0.1674, 0.5177], ["Si", 0.3334, 0.5019, 0.5178], ["Si", 0.5004, 0.8341, 0.5184], ["Si", 0.5004, 0.3342, 0.5179], ["Si", 0.6668, 0.6673, 0.5179], ["Si", 0.8333, 0.0004, 0.5179], ["Si", 0.6673, 0.167, 0.5181], ["Si", 0.8337, 0.5006, 0.5179], ["Si", 0.0, 0.8332, 0.5186], ["Si", 1.0, 0.3339, 0.5179], ["C", 0.1667, 0.5, 0.5047], ["C", 0.3333, 0.8333, 0.5047], ["C", 0.1667, 1.0, 0.5047], ["C", 0.3333, 0.3333, 0.5047], ["C", 0.5, 0.6667, 0.5047], ["C", 0.5, 0.1667, 0.5047], ["C", 0.6667, 0.5, 0.5047], ["C", 0.8333, 0.8333, 0.5047], ["C", 0.6667, 1.0, 0.5047], ["C", 0.8333, 0.3333, 0.5047], ["C", 0.0, 0.6667, 0.5047], ["C", 0.0, 0.1667, 0.5047], ["Si", 0.1667, 0.5, 0.4653], ["Si", 0.3333, 0.8333, 0.4653], ["Si", 0.1667, 1.0, 0.4653], ["Si", 0.3333, 0.3333, 0.4653], ["Si", 0.5, 0.6667, 0.4653], ["Si", 0.5, 0.1667, 0.4653], ["Si", 0.6667, 0.5, 0.4653], ["Si", 0.8333, 0.8333, 0.4653], ["Si", 0.6667, 1.0, 0.4653], ["Si", 0.8333, 0.3333, 0.4653], ["Si", 0.0, 0.6667, 0.4653], ["Si", 0.0, 0.1667, 0.4653], ["C", 0.1667, 0.6667, 0.4522], ["C", 0.3333, 0.0, 0.4522], ["C", 0.1667, 0.1667, 0.4522], ["C", 0.3333, 0.5, 0.4522], ["C", 0.5, 0.8333, 0.4522], ["C", 0.5, 0.3333, 0.4522], ["C", 0.6667, 0.6667, 0.4522], ["C", 0.8333, 0.0, 0.4522], ["C", 0.6667, 0.1667, 0.4522], ["C", 0.8333, 0.5, 0.4522], ["C", 0.0, 0.8333, 0.4522], ["C", 0.0, 0.3333, 0.4522], ["Si", 0.1667, 0.6667, 0.4129], ["Si", 0.3333, 0.0, 0.4129], ["Si", 0.1667, 0.1667, 0.4129], ["Si", 0.3333, 0.5, 0.4129], ["Si", 0.5, 0.8333, 0.4129], ["Si", 0.5, 0.3333, 0.4129], ["Si", 0.6667, 0.6667, 0.4129], ["Si", 0.8333, 0.0, 0.4129], ["Si", 0.6667, 0.1667, 0.4129], ["Si", 0.8333, 0.5, 0.4129], ["Si", 0.0, 0.8333, 0.4129], ["Si", 0.0, 0.3333, 0.4129], ["C", 1.0, 0.5, 0.4], ["C", 0.1667, 0.8333, 0.4], ["C", 0.0, 0.0, 0.4], ["C", 0.1667, 0.3333, 0.4], ["C", 0.3333, 0.6667, 0.4], ["C", 0.3333, 0.1667, 0.4], ["C", 0.5, 0.5, 0.4], ["C", 0.6667, 0.8333, 0.4], ["C", 0.5, 1.0, 0.4], ["C", 0.6667, 0.3333, 0.4], ["C", 0.8333, 0.6667, 0.4], ["C", 0.8333, 0.1667, 0.4], ["Si", 1.0, 0.5, 0.3606], ["Si", 0.1667, 0.8333, 0.3606], ["Si", 0.0, 0.0, 0.3606], ["Si", 0.1667, 0.3333, 0.3606], ["Si", 0.3333, 0.6667, 0.3606], ["Si", 0.3333, 0.1667, 0.3606], ["Si", 0.5, 0.5, 0.3606], ["Si", 0.6667, 0.8333, 0.3606], ["Si", 0.5, 1.0, 0.3606], ["Si", 0.6667, 0.3333, 0.3606], ["Si", 0.8333, 0.6667, 0.3606], ["Si", 0.8333, 0.1667, 0.3606], ["C", 0.1667, 0.6667, 0.3475], ["C", 0.3333, 0.0, 0.3475], ["C", 0.1667, 0.1667, 0.3475], ["C", 0.3333, 0.5, 0.3475], ["C", 0.5, 0.8333, 0.3475], ["C", 0.5, 0.3333, 0.3475], ["C", 0.6667, 0.6667, 0.3475], ["C", 0.8333, 0.0, 0.3475], ["C", 0.6667, 0.1667, 0.3475], ["C", 0.8333, 0.5, 0.3475], ["C", 0.0, 0.8333, 0.3475], ["C", 0.0, 0.3333, 0.3475], ["H", 0.1667, 0.6667, 0.3252], ["H", 0.3333, 0.0, 0.3252], ["H", 0.1667, 0.1667, 0.3252], ["H", 0.3333, 0.5, 0.3252], ["H", 0.5, 0.8333, 0.3252], ["H", 0.5, 0.3333, 0.3252], ["H", 0.6667, 0.6667, 0.3252], ["H", 0.8333, 0.0, 0.3252], ["H", 0.6667, 0.1667, 0.3252], ["H", 0.8333, 0.5, 0.3252], ["H", 0.0, 0.8333, 0.3252], ["H", 0.0, 0.3333, 0.3252], ["Si", 0.0012, 0.5036, 0.0081], ["Si", 0.1616, 0.8286, 0.9973], ["Si", 0.0021, 0.001, 0.9995], ["Si", 0.1677, 0.3315, 0.9987], ["Si", 0.3263, 0.6613, 0.9991], ["Si", 0.3309, 0.1645, 0.9978], ["Si", 0.4974, 0.5042, 0.0006], ["Si", 0.6651, 0.8427, 0.9968], ["Si", 0.5031, 0.0095, 0.9997], ["Si", 0.663, 0.3396, 0.0], ["Si", 0.8284, 0.6755, 0.9993], ["Si", 0.8337, 0.1684, 0.0007], ["C", 0.1664, 0.6692, 0.0144], ["C", 0.3305, 0.9983, 0.0121], ["C", 0.1663, 0.1669, 0.0128], ["C", 0.3299, 0.4984, 0.0134], ["C", 0.4965, 0.8358, 0.0117], ["C", 0.4974, 0.3353, 0.013], ["C", 0.6635, 0.6727, 0.0127], ["C", 0.8344, 0.0028, 0.0127], ["C", 0.6698, 0.1749, 0.0132], ["C", 0.8328, 0.506, 0.0122], ["C", 0.9987, 0.8339, 0.0127], ["C", 0.0011, 0.3351, 0.013], ["Si", 0.1679, 0.6686, 0.0533], ["Si", 0.3323, 0.9994, 0.0515], ["Si", 0.1672, 0.1667, 0.0518], ["Si", 0.3331, 0.4995, 0.0522], ["Si", 0.4996, 0.8336, 0.0513], ["Si", 0.4988, 0.333, 0.052], ["Si", 0.6662, 0.6689, 0.0519], ["Si", 0.833, 0.9996, 0.0519], ["Si", 0.6665, 0.1675, 0.0524], ["Si", 0.8327, 0.5015, 0.0529], ["Si", 0.0002, 0.8341, 0.0518], ["Si", 0.0008, 0.3329, 0.0531], ["C", 0.1667, 0.5, 0.0654], ["C", 0.3333, 0.8333, 0.0654], ["C", 0.1667, 1.0, 0.0654], ["C", 0.3333, 0.3333, 0.0654], ["C", 0.5, 0.6667, 0.0654], ["C", 0.5, 0.1667, 0.0654], ["C", 0.6667, 0.5, 0.0654], ["C", 0.8333, 0.8333, 0.0654], ["C", 0.6667, 1.0, 0.0654], ["C", 0.8333, 0.3333, 0.0654], ["C", 0.0, 0.6667, 0.0654], ["C", 0.0, 0.1667, 0.0654], ["Si", 0.1667, 0.5, 0.1048], ["Si", 0.3333, 0.8333, 0.1048], ["Si", 0.1667, 1.0, 0.1048], ["Si", 0.3333, 0.3333, 0.1048], ["Si", 0.5, 0.6667, 0.1048], ["Si", 0.5, 0.1667, 0.1048], ["Si", 0.6667, 0.5, 0.1048], ["Si", 0.8333, 0.8333, 0.1048], ["Si", 0.6667, 1.0, 0.1048], ["Si", 0.8333, 0.3333, 0.1048], ["Si", 0.0, 0.6667, 0.1048], ["Si", 0.0, 0.1667, 0.1048], ["C", 0.1667, 0.6667, 0.1179], ["C", 0.3333, 0.0, 0.1179], ["C", 0.1667, 0.1667, 0.1179], ["C", 0.3333, 0.5, 0.1179], ["C", 0.5, 0.8333, 0.1179], ["C", 0.5, 0.3333, 0.1179], ["C", 0.6667, 0.6667, 0.1179], ["C", 0.8333, 0.0, 0.1179], ["C", 0.6667, 0.1667, 0.1179], ["C", 0.8333, 0.5, 0.1179], ["C", 0.0, 0.8333, 0.1179], ["C", 0.0, 0.3333, 0.1179], ["Si", 0.1667, 0.6667, 0.1572], ["Si", 0.3333, 0.0, 0.1572], ["Si", 0.1667, 0.1667, 0.1572], ["Si", 0.3333, 0.5, 0.1572], ["Si", 0.5, 0.8333, 0.1572], ["Si", 0.5, 0.3333, 0.1572], ["Si", 0.6667, 0.6667, 0.1572], ["Si", 0.8333, 0.0, 0.1572], ["Si", 0.6667, 0.1667, 0.1572], ["Si", 0.8333, 0.5, 0.1572], ["Si", 0.0, 0.8333, 0.1572], ["Si", 0.0, 0.3333, 0.1572], ["C", 1.0, 0.5, 0.1701], ["C", 0.1667, 0.8333, 0.1701], ["C", 0.0, 0.0, 0.1701], ["C", 0.1667, 0.3333, 0.1701], ["C", 0.3333, 0.6667, 0.1701], ["C", 0.3333, 0.1667, 0.1701], ["C", 0.5, 0.5, 0.1701], ["C", 0.6667, 0.8333, 0.1701], ["C", 0.5, 1.0, 0.1701], ["C", 0.6667, 0.3333, 0.1701], ["C", 0.8333, 0.6667, 0.1701], ["C", 0.8333, 0.1667, 0.1701], ["Si", 1.0, 0.5, 0.2095], ["Si", 0.1667, 0.8333, 0.2095], ["Si", 0.0, 0.0, 0.2095], ["Si", 0.1667, 0.3333, 0.2095], ["Si", 0.3333, 0.6667, 0.2095], ["Si", 0.3333, 0.1667, 0.2095], ["Si", 0.5, 0.5, 0.2095], ["Si", 0.6667, 0.8333, 0.2095], ["Si", 0.5, 1.0, 0.2095], ["Si", 0.6667, 0.3333, 0.2095], ["Si", 0.8333, 0.6667, 0.2095], ["Si", 0.8333, 0.1667, 0.2095], ["C", 0.1667, 0.6667, 0.2226], ["C", 0.3333, 0.0, 0.2226], ["C", 0.1667, 0.1667, 0.2226], ["C", 0.3333, 0.5, 0.2226], ["C", 0.5, 0.8333, 0.2226], ["C", 0.5, 0.3333, 0.2226], ["C", 0.6667, 0.6667, 0.2226], ["C", 0.8333, 0.0, 0.2226], ["C", 0.6667, 0.1667, 0.2226], ["C", 0.8333, 0.5, 0.2226], ["C", 0.0, 0.8333, 0.2226], ["C", 0.0, 0.3333, 0.2226], ["H", 0.1667, 0.6667, 0.2449], ["H", 0.3333, 0.0, 0.2449], ["H", 0.1667, 0.1667, 0.2449], ["H", 0.3333, 0.5, 0.2449], ["H", 0.5, 0.8333, 0.2449], ["H", 0.5, 0.3333, 0.2449], ["H", 0.6667, 0.6667, 0.2449], ["H", 0.8333, 0.0, 0.2449], ["H", 0.6667, 0.1667, 0.2449], ["H", 0.8333, 0.5, 0.2449], ["H", 0.0, 0.8333, 0.2449], ["H", 0.0, 0.3333, 0.2449], ["O", 0.0059, 0.9948, 0.9653], ["Y", 0.5051, 0.5188, 0.8037], ["Y", 0.9373, 0.3681, 0.8781], ["O", 0.3158, 0.7961, 0.7486], ["N", 0.7353, 0.6988, 0.8432], ["O", 0.659, 0.4897, 0.9112], ["Y", 0.0434, 0.4081, 0.7007], ["O", 0.4466, 0.6837, 0.9141], ["Y", 0.4567, 0.3427, 0.938], ["O", 0.6036, 0.7963, 0.7117], ["O", 0.6796, 0.8415, 0.605], ["N", 0.5745, 0.0333, 0.8049], ["N", 0.9184, 0.6895, 0.7763], ["Y", 0.8588, 0.6377, 0.693], ["O", 0.4193, 0.4603, 0.8468], ["O", 0.337, 0.1867, 0.6039], ["O", 0.3505, 0.6922, 0.6064], ["Y", 0.5591, 0.894, 0.6325], ["N", 0.6997, 0.0931, 0.6654], ["O", 0.1635, 0.564, 0.8876], ["N", 0.2932, 0.6385, 0.9651], ["O", 0.3788, 0.2079, 0.7165], ["O", 0.6678, 0.3612, 0.9659], ["Y", 0.513, 0.5646, 0.704], ["Y", 0.182, 0.9834, 0.9353], ["N", 0.0168, 0.1886, 0.713], ["O", 0.5723, 0.0401, 0.7223], ["N", 0.4697, 0.1858, 0.8473], ["O", 0.679, 0.5756, 0.732], ["N", 0.9952, 0.8619, 0.7223], ["Y", 0.2687, 0.567, 0.7578], ["O", 0.0041, 0.6846, 0.6594], ["Y", 0.6361, 0.6836, 0.9349], ["Y", 0.9452, 0.6195, 0.9398], ["Y", 0.6587, 0.2663, 0.8175], ["O", 0.5303, 0.0401, 0.9661], ["O", 0.0549, 0.2736, 0.8611], ["Y", 0.1289, 0.8355, 0.7553], ["N", 0.17, 0.8416, 0.6093], ["Y", 0.7946, 0.7852, 0.7519], ["Y", 0.9181, 0.8616, 0.8774], ["O", 0.2681, 0.0312, 0.7808], ["O", 0.1079, 0.8474, 0.8437], ["O", 0.7966, 0.0036, 0.7562], ["Y", 0.5616, 0.9349, 0.7632], ["Y", 0.342, 0.9799, 0.8212], ["Y", 0.7675, 0.0288, 0.7035], ["Y", 0.3949, 0.239, 0.7605], ["O", 0.3122, 0.3796, 0.7742], ["Y", 0.6287, 0.4692, 0.8666], ["O", 0.7755, 0.8584, 0.9068], ["O", 0.6778, 0.3402, 0.6042], ["O", 0.001, 0.0144, 0.6038], ["Y", 0.8779, 0.0315, 0.9369], ["O", 0.136, 0.0519, 0.6559], ["N", 0.3297, 0.1591, 0.963], ["N", 0.8217, 0.4188, 0.7076], ["N", 0.6704, 0.8625, 0.9616], ["Y", 0.2236, 0.2389, 0.8715], ["N", 0.3525, 0.9553, 0.9081], ["O", 0.489, 0.5095, 0.6033], ["O", 0.154, 0.3197, 0.9652], ["O", 0.3578, 0.8334, 0.66], ["O", 0.8445, 0.1767, 0.9666], ["Y", 0.9817, 0.8306, 0.6286], ["O", 0.0303, 0.3767, 0.6553], ["Y", 0.2018, 0.4761, 0.9334], ["O", 0.9485, 0.4198, 0.9273], ["O", 0.6029, 0.3722, 0.7834], ["Y", 0.7218, 0.2323, 0.9405], ["Y", 0.9096, 0.6672, 0.8229], ["O", 0.5313, 0.2593, 0.6552], ["Y", 0.3495, 0.0537, 0.6333], ["N", 0.296, 0.5648, 0.7118], ["Y", 0.5267, 0.0519, 0.8782], ["Y", 0.1943, 0.7798, 0.8797], ["Y", 0.8253, 0.4659, 0.7537], ["Y", 0.0603, 0.1995, 0.6317], ["O", 0.4942, 0.5089, 0.9663], ["N", 0.0201, 0.4203, 0.7563], ["O", 0.9887, 0.4923, 0.6052], ["Y", 0.1626, 0.6454, 0.633], ["O", 0.8112, 0.6504, 0.6052], ["O", 0.178, 0.3502, 0.6031], ["O", 0.0077, 0.7601, 0.9041], ["O", 0.5039, 0.0183, 0.6055], ["Y", 0.6018, 0.859, 0.8253], ["Y", 0.1427, 0.0789, 0.7003], ["Y", 0.8095, 0.294, 0.6345], ["O", 0.7413, 0.1646, 0.8987], ["O", 0.3228, 0.3833, 0.9058], ["Y", 0.3956, 0.8058, 0.7033], ["O", 0.6604, 0.5954, 0.6702], ["N", 0.1401, 0.7967, 0.9626], ["Y", 0.6108, 0.4686, 0.63], ["N", 0.5242, 0.7204, 0.787], ["O", 0.8529, 0.171, 0.6054], ["O", 0.0799, 0.0599, 0.9002], ["Y", 0.0065, 0.2096, 0.7581], ["Y", 0.6027, 0.2217, 0.694], ["Y", 0.4208, 0.839, 0.9423], ["N", 0.4168, 0.8298, 0.8537], ["O", 0.8112, 0.6704, 0.9654], ["N", 0.8167, 0.4448, 0.847], ["Y", 0.3765, 0.6112, 0.8732]]}, "structure_after_r2scan": {"lattice_angstrom": [[9.228, 5.328, 0.0], [-9.228, 5.328, 0.0], [0.0, 0.0, 48.069]], "sites_fractional": [["Si", 0.9964, 0.4954, 0.5707], ["Si", 0.1679, 0.832, 0.573], ["Si", 0.0001, 0.9997, 0.5693], ["Si", 0.1698, 0.3381, 0.5693], ["Si", 0.3372, 0.6693, 0.5713], ["Si", 0.3334, 0.1713, 0.5699], ["Si", 0.4973, 0.5017, 0.5698], ["Si", 0.6702, 0.8327, 0.5706], ["Si", 0.5015, 0.0023, 0.5705], ["Si", 0.6688, 0.3324, 0.5695], ["Si", 0.8266, 0.6599, 0.5702], ["Si", 0.8386, 0.1647, 0.5699], ["C", 0.1667, 0.6653, 0.5587], ["C", 0.3333, 0.001, 0.5583], ["C", 0.1666, 0.1679, 0.5568], ["C", 0.3342, 0.5035, 0.5566], ["C", 0.5026, 0.8358, 0.5578], ["C", 0.5018, 0.3348, 0.5572], ["C", 0.6657, 0.666, 0.5567], ["C", 0.8344, 0.9987, 0.5566], ["C", 0.6697, 0.1658, 0.5576], ["C", 0.8332, 0.4987, 0.5568], ["C", 0.999, 0.83, 0.5585], ["C", 0.0003, 0.3329, 0.5567], ["Si", 0.1665, 0.6663, 0.5186], ["Si", 0.3329, 0.9997, 0.5184], ["Si", 0.1666, 0.1669, 0.5177], ["Si", 0.3334, 0.501, 0.5177], ["Si", 0.5004, 0.8336, 0.5182], ["Si", 0.5004, 0.3337, 0.5179], ["Si", 0.6665, 0.6666, 0.5178], ["Si", 0.8333, 0.9997, 0.5176], ["Si", 0.6673, 0.1662, 0.5179], ["Si", 0.8334, 0.4999, 0.5177], ["Si", 0.9998, 0.8322, 0.5184], ["Si", 1.0, 0.3333, 0.5177], ["C", 0.1667, 0.5, 0.5047], ["C", 0.3333, 0.8333, 0.5047], ["C", 0.1667, 1.0, 0.5047], ["C", 0.3333, 0.3333, 0.5047], ["C", 0.5, 0.6667, 0.5047], ["C", 0.5, 0.1667, 0.5047], ["C", 0.6667, 0.5, 0.5047], ["C", 0.8333, 0.8333, 0.5047], ["C", 0.6667, 1.0, 0.5047], ["C", 0.8333, 0.3333, 0.5047], ["C", 0.0, 0.6667, 0.5047], ["C", 0.0, 0.1667, 0.5047], ["Si", 0.1667, 0.5, 0.4653], ["Si", 0.3333, 0.8333, 0.4653], ["Si", 0.1667, 1.0, 0.4653], ["Si", 0.3333, 0.3333, 0.4653], ["Si", 0.5, 0.6667, 0.4653], ["Si", 0.5, 0.1667, 0.4653], ["Si", 0.6667, 0.5, 0.4653], ["Si", 0.8333, 0.8333, 0.4653], ["Si", 0.6667, 1.0, 0.4653], ["Si", 0.8333, 0.3333, 0.4653], ["Si", 0.0, 0.6667, 0.4653], ["Si", 0.0, 0.1667, 0.4653], ["C", 0.1667, 0.6667, 0.4522], ["C", 0.3333, 0.0, 0.4522], ["C", 0.1667, 0.1667, 0.4522], ["C", 0.3333, 0.5, 0.4522], ["C", 0.5, 0.8333, 0.4522], ["C", 0.5, 0.3333, 0.4522], ["C", 0.6667, 0.6667, 0.4522], ["C", 0.8333, 0.0, 0.4522], ["C", 0.6667, 0.1667, 0.4522], ["C", 0.8333, 0.5, 0.4522], ["C", 0.0, 0.8333, 0.4522], ["C", 0.0, 0.3333, 0.4522], ["Si", 0.1667, 0.6667, 0.4129], ["Si", 0.3333, 0.0, 0.4129], ["Si", 0.1667, 0.1667, 0.4129], ["Si", 0.3333, 0.5, 0.4129], ["Si", 0.5, 0.8333, 0.4129], ["Si", 0.5, 0.3333, 0.4129], ["Si", 0.6667, 0.6667, 0.4129], ["Si", 0.8333, 0.0, 0.4129], ["Si", 0.6667, 0.1667, 0.4129], ["Si", 0.8333, 0.5, 0.4129], ["Si", 0.0, 0.8333, 0.4129], ["Si", 0.0, 0.3333, 0.4129], ["C", 1.0, 0.5, 0.4], ["C", 0.1667, 0.8333, 0.4], ["C", 0.0, 0.0, 0.4], ["C", 0.1667, 0.3333, 0.4], ["C", 0.3333, 0.6667, 0.4], ["C", 0.3333, 0.1667, 0.4], ["C", 0.5, 0.5, 0.4], ["C", 0.6667, 0.8333, 0.4], ["C", 0.5, 1.0, 0.4], ["C", 0.6667, 0.3333, 0.4], ["C", 0.8333, 0.6667, 0.4], ["C", 0.8333, 0.1667, 0.4], ["Si", 1.0, 0.5, 0.3606], ["Si", 0.1667, 0.8333, 0.3606], ["Si", 0.0, 0.0, 0.3606], ["Si", 0.1667, 0.3333, 0.3606], ["Si", 0.3333, 0.6667, 0.3606], ["Si", 0.3333, 0.1667, 0.3606], ["Si", 0.5, 0.5, 0.3606], ["Si", 0.6667, 0.8333, 0.3606], ["Si", 0.5, 1.0, 0.3606], ["Si", 0.6667, 0.3333, 0.3606], ["Si", 0.8333, 0.6667, 0.3606], ["Si", 0.8333, 0.1667, 0.3606], ["C", 0.1667, 0.6667, 0.3475], ["C", 0.3333, 0.0, 0.3475], ["C", 0.1667, 0.1667, 0.3475], ["C", 0.3333, 0.5, 0.3475], ["C", 0.5, 0.8333, 0.3475], ["C", 0.5, 0.3333, 0.3475], ["C", 0.6667, 0.6667, 0.3475], ["C", 0.8333, 0.0, 0.3475], ["C", 0.6667, 0.1667, 0.3475], ["C", 0.8333, 0.5, 0.3475], ["C", 0.0, 0.8333, 0.3475], ["C", 0.0, 0.3333, 0.3475], ["H", 0.1667, 0.6667, 0.3252], ["H", 0.3333, 0.0, 0.3252], ["H", 0.1667, 0.1667, 0.3252], ["H", 0.3333, 0.5, 0.3252], ["H", 0.5, 0.8333, 0.3252], ["H", 0.5, 0.3333, 0.3252], ["H", 0.6667, 0.6667, 0.3252], ["H", 0.8333, 0.0, 0.3252], ["H", 0.6667, 0.1667, 0.3252], ["H", 0.8333, 0.5, 0.3252], ["H", 0.0, 0.8333, 0.3252], ["H", 0.0, 0.3333, 0.3252], ["Si", 0.0033, 0.5008, 0.0083], ["Si", 0.1605, 0.8266, 0.9984], ["Si", 0.0018, 0.9989, 0.9983], ["Si", 0.172, 0.3284, 0.9983], ["Si", 0.3168, 0.6521, 0.9991], ["Si", 0.3343, 0.1605, 0.997], ["Si", 0.4994, 0.5002, 0.001], ["Si", 0.6621, 0.834, 0.9969], ["Si", 0.5003, 0.0027, 0.9998], ["Si", 0.6701, 0.3402, 0.0004], ["Si", 0.83, 0.6728, 1.0], ["Si", 0.8311, 0.165, 0.9998], ["C", 0.1657, 0.6675, 0.0153], ["C", 0.331, 0.9957, 0.0122], ["C", 0.1678, 0.1633, 0.012], ["C", 0.3309, 0.4955, 0.0133], ["C", 0.4933, 0.829, 0.011], ["C", 0.4999, 0.3322, 0.0125], ["C", 0.6643, 0.6691, 0.0129], ["C", 0.8328, 0.9992, 0.0116], ["C", 0.6681, 0.1702, 0.013], ["C", 0.8363, 0.5055, 0.0133], ["C", 0.9983, 0.8336, 0.0128], ["C", 0.002, 0.3309, 0.0118], ["Si", 0.1675, 0.6683, 0.0538], ["Si", 0.3323, 0.9992, 0.0516], ["Si", 0.1676, 0.1658, 0.0515], ["Si", 0.3331, 0.4989, 0.0522], ["Si", 0.4985, 0.8318, 0.0512], ["Si", 0.499, 0.3319, 0.0519], ["Si", 0.6665, 0.6683, 0.0521], ["Si", 0.8327, 0.9989, 0.0515], ["Si", 0.6661, 0.1666, 0.0522], ["Si", 0.8338, 0.5018, 0.0534], ["Si", 0.9999, 0.8342, 0.0519], ["Si", 0.0009, 0.3322, 0.0529], ["C", 0.1667, 0.5, 0.0654], ["C", 0.3333, 0.8333, 0.0654], ["C", 0.1667, 1.0, 0.0654], ["C", 0.3333, 0.3333, 0.0654], ["C", 0.5, 0.6667, 0.0654], ["C", 0.5, 0.1667, 0.0654], ["C", 0.6667, 0.5, 0.0654], ["C", 0.8333, 0.8333, 0.0654], ["C", 0.6667, 1.0, 0.0654], ["C", 0.8333, 0.3333, 0.0654], ["C", 0.0, 0.6667, 0.0654], ["C", 0.0, 0.1667, 0.0654], ["Si", 0.1667, 0.5, 0.1048], ["Si", 0.3333, 0.8333, 0.1048], ["Si", 0.1667, 1.0, 0.1048], ["Si", 0.3333, 0.3333, 0.1048], ["Si", 0.5, 0.6667, 0.1048], ["Si", 0.5, 0.1667, 0.1048], ["Si", 0.6667, 0.5, 0.1048], ["Si", 0.8333, 0.8333, 0.1048], ["Si", 0.6667, 1.0, 0.1048], ["Si", 0.8333, 0.3333, 0.1048], ["Si", 0.0, 0.6667, 0.1048], ["Si", 0.0, 0.1667, 0.1048], ["C", 0.1667, 0.6667, 0.1179], ["C", 0.3333, 0.0, 0.1179], ["C", 0.1667, 0.1667, 0.1179], ["C", 0.3333, 0.5, 0.1179], ["C", 0.5, 0.8333, 0.1179], ["C", 0.5, 0.3333, 0.1179], ["C", 0.6667, 0.6667, 0.1179], ["C", 0.8333, 0.0, 0.1179], ["C", 0.6667, 0.1667, 0.1179], ["C", 0.8333, 0.5, 0.1179], ["C", 0.0, 0.8333, 0.1179], ["C", 0.0, 0.3333, 0.1179], ["Si", 0.1667, 0.6667, 0.1572], ["Si", 0.3333, 0.0, 0.1572], ["Si", 0.1667, 0.1667, 0.1572], ["Si", 0.3333, 0.5, 0.1572], ["Si", 0.5, 0.8333, 0.1572], ["Si", 0.5, 0.3333, 0.1572], ["Si", 0.6667, 0.6667, 0.1572], ["Si", 0.8333, 0.0, 0.1572], ["Si", 0.6667, 0.1667, 0.1572], ["Si", 0.8333, 0.5, 0.1572], ["Si", 0.0, 0.8333, 0.1572], ["Si", 0.0, 0.3333, 0.1572], ["C", 1.0, 0.5, 0.1701], ["C", 0.1667, 0.8333, 0.1701], ["C", 0.0, 0.0, 0.1701], ["C", 0.1667, 0.3333, 0.1701], ["C", 0.3333, 0.6667, 0.1701], ["C", 0.3333, 0.1667, 0.1701], ["C", 0.5, 0.5, 0.1701], ["C", 0.6667, 0.8333, 0.1701], ["C", 0.5, 1.0, 0.1701], ["C", 0.6667, 0.3333, 0.1701], ["C", 0.8333, 0.6667, 0.1701], ["C", 0.8333, 0.1667, 0.1701], ["Si", 1.0, 0.5, 0.2095], ["Si", 0.1667, 0.8333, 0.2095], ["Si", 0.0, 0.0, 0.2095], ["Si", 0.1667, 0.3333, 0.2095], ["Si", 0.3333, 0.6667, 0.2095], ["Si", 0.3333, 0.1667, 0.2095], ["Si", 0.5, 0.5, 0.2095], ["Si", 0.6667, 0.8333, 0.2095], ["Si", 0.5, 1.0, 0.2095], ["Si", 0.6667, 0.3333, 0.2095], ["Si", 0.8333, 0.6667, 0.2095], ["Si", 0.8333, 0.1667, 0.2095], ["C", 0.1667, 0.6667, 0.2226], ["C", 0.3333, 0.0, 0.2226], ["C", 0.1667, 0.1667, 0.2226], ["C", 0.3333, 0.5, 0.2226], ["C", 0.5, 0.8333, 0.2226], ["C", 0.5, 0.3333, 0.2226], ["C", 0.6667, 0.6667, 0.2226], ["C", 0.8333, 0.0, 0.2226], ["C", 0.6667, 0.1667, 0.2226], ["C", 0.8333, 0.5, 0.2226], ["C", 0.0, 0.8333, 0.2226], ["C", 0.0, 0.3333, 0.2226], ["H", 0.1667, 0.6667, 0.2449], ["H", 0.3333, 0.0, 0.2449], ["H", 0.1667, 0.1667, 0.2449], ["H", 0.3333, 0.5, 0.2449], ["H", 0.5, 0.8333, 0.2449], ["H", 0.5, 0.3333, 0.2449], ["H", 0.6667, 0.6667, 0.2449], ["H", 0.8333, 0.0, 0.2449], ["H", 0.6667, 0.1667, 0.2449], ["H", 0.8333, 0.5, 0.2449], ["H", 0.0, 0.8333, 0.2449], ["H", 0.0, 0.3333, 0.2449], ["O", 0.0042, 0.9957, 0.9637], ["Y", 0.4845, 0.4573, 0.8026], ["Y", 0.9189, 0.3277, 0.8789], ["O", 0.3061, 0.7452, 0.7492], ["N", 0.7198, 0.6496, 0.8422], ["O", 0.5901, 0.4365, 0.9092], ["Y", 0.0343, 0.3625, 0.7004], ["O", 0.4348, 0.6325, 0.917], ["Y", 0.389, 0.3358, 0.9378], ["O", 0.5939, 0.7538, 0.7135], ["O", 0.6776, 0.8349, 0.6044], ["N", 0.5667, 0.9759, 0.8043], ["N", 0.9112, 0.6386, 0.7762], ["Y", 0.8531, 0.5986, 0.6926], ["O", 0.3966, 0.4066, 0.8461], ["O", 0.3335, 0.1835, 0.604], ["O", 0.3481, 0.6844, 0.6056], ["Y", 0.5449, 0.8693, 0.6312], ["N", 0.693, 0.0626, 0.6662], ["O", 0.1495, 0.5229, 0.8851], ["N", 0.263, 0.6171, 0.9652], ["O", 0.3574, 0.1372, 0.7169], ["O", 0.7016, 0.3738, 0.967], ["Y", 0.5082, 0.525, 0.7042], ["Y", 0.1892, 0.9657, 0.9351], ["N", 0.0036, 0.1411, 0.7127], ["O", 0.5708, 0.0015, 0.7237], ["N", 0.4698, 0.1332, 0.8459], ["O", 0.6681, 0.527, 0.7323], ["N", 0.9878, 0.8128, 0.7224], ["Y", 0.2592, 0.5163, 0.7576], ["O", 0.9922, 0.6576, 0.6581], ["Y", 0.6467, 0.6581, 0.9353], ["Y", 0.9497, 0.5974, 0.945], ["Y", 0.6563, 0.2107, 0.8173], ["O", 0.5204, 0.0203, 0.9658], ["O", 0.0014, 0.2036, 0.8589], ["Y", 0.1221, 0.7864, 0.7559], ["N", 0.1696, 0.8311, 0.6093], ["Y", 0.7894, 0.7356, 0.7521], ["Y", 0.9092, 0.816, 0.878], ["O", 0.2578, 0.9773, 0.7815], ["O", 0.0993, 0.7897, 0.8424], ["O", 0.7938, 0.9521, 0.758], ["Y", 0.556, 0.8807, 0.7628], ["Y", 0.3358, 0.925, 0.8215], ["Y", 0.7564, 0.9859, 0.7033], ["Y", 0.3873, 0.1794, 0.7602], ["O", 0.2959, 0.3169, 0.7727], ["Y", 0.6058, 0.4134, 0.8653], ["O", 0.7763, 0.8373, 0.9068], ["O", 0.6758, 0.3301, 0.6039], ["O", 0.9988, 0.0008, 0.6036], ["Y", 0.8489, 0.0102, 0.9379], ["O", 0.1331, 0.0299, 0.6556], ["N", 0.3391, 0.1506, 0.9615], ["N", 0.8199, 0.3798, 0.7072], ["N", 0.6589, 0.8398, 0.9609], ["Y", 0.1894, 0.1991, 0.8675], ["N", 0.3486, 0.9071, 0.9086], ["O", 0.4899, 0.5036, 0.6034], ["O", 0.1791, 0.3178, 0.9642], ["O", 0.3498, 0.7884, 0.6615], ["O", 0.8319, 0.1695, 0.9654], ["Y", 0.9801, 0.8162, 0.6286], ["O", 0.0225, 0.3509, 0.6551], ["Y", 0.1684, 0.4557, 0.9329], ["O", 0.9335, 0.3973, 0.9256], ["O", 0.5965, 0.3142, 0.7829], ["Y", 0.6837, 0.2102, 0.9409], ["Y", 0.8962, 0.6153, 0.8232], ["O", 0.536, 0.2432, 0.6556], ["Y", 0.3475, 0.048, 0.6319], ["N", 0.2873, 0.5175, 0.7117], ["Y", 0.5213, 0.0009, 0.8789], ["Y", 0.1813, 0.7389, 0.8807], ["Y", 0.8168, 0.4167, 0.7535], ["Y", 0.0611, 0.1863, 0.6303], ["O", 0.4998, 0.5039, 0.967], ["N", 0.0107, 0.3699, 0.7566], ["O", 0.9823, 0.4802, 0.6048], ["Y", 0.1577, 0.626, 0.6323], ["O", 0.8085, 0.6423, 0.6046], ["O", 0.1749, 0.3469, 0.603], ["O", 0.9841, 0.7039, 0.9049], ["O", 0.5038, 0.0105, 0.6056], ["Y", 0.5867, 0.7967, 0.8253], ["Y", 0.1309, 0.0327, 0.7], ["Y", 0.8048, 0.2777, 0.6334], ["O", 0.7272, 0.1254, 0.9018], ["O", 0.253, 0.3394, 0.9025], ["Y", 0.3874, 0.76, 0.7039], ["O", 0.6588, 0.5726, 0.6708], ["N", 0.1365, 0.7932, 0.9639], ["Y", 0.6124, 0.4593, 0.6291], ["N", 0.5024, 0.6564, 0.7866], ["O", 0.8537, 0.1624, 0.6046], ["O", 0.1018, 0.0085, 0.8926], ["Y", 0.0022, 0.1617, 0.7581], ["Y", 0.6001, 0.1796, 0.6929], ["Y", 0.4264, 0.8096, 0.9437], ["N", 0.4089, 0.7805, 0.8538], ["O", 0.8159, 0.667, 0.9657], ["N", 0.8008, 0.3969, 0.8469], ["Y", 0.3661, 0.5631, 0.8757]]}, "definitions": "The barrier for holes is the channel's valence edge less the insulator's, and that for electrons is the insulator's conduction edge less the channel's. By our own rule, the glass's valence edge passes over one filled level for every 20 anions, which in oxides usually puts it 0.2 to 0.7 eV under the highest, and with nitrogen can put it further. Its conduction edge passes over up to as many empty levels that are spread over fewer than ten atoms.", "run_times": ["r²SCAN and HSE06 on the channel's crystal (8 atoms): 8 s on 16 vCPUs (Intel Xeon).", "melt, quench and vibrations of the glass with PET-MAD, 6 runs (99 atoms): 997 to 1,136 s each on 4 vCPUs (Intel Xeon).", "r²SCAN relaxation of the glass in the DFT code, 6 runs (99 atoms): 90 to 743 s each on 16 vCPUs (AMD EPYC).", "levels of the glass in the DFT code, once with HSE06 and twice with dielectric-dependent PBE0, 6 runs (99 atoms): 201 to 365 s each on 16 vCPUs (AMD EPYC).", "melt and quench of the insulator on the channel with PET-MAD, 10 runs (273 atoms): 722 to 1,572 s each on 16 vCPUs (AMD EPYC, Intel Xeon).", "r²SCAN relaxation of the stack in the DFT code, 10 runs (369 atoms): 223 to 718 s each on 16 vCPUs (AMD EPYC, Intel Xeon)."]}